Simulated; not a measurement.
{"formula": "ZnSnAsP", "space_group": "I-42d", "property": "random alloy", "of": {"alloy": "ZnSn(As1-xPx)2", "x": 0.5}, "method": {"name": "r²SCAN+rVV10 on a special quasirandom cell of 96 atoms, at 0 K and without the entropy of mixing; the gap is HSE06's without spin–orbit coupling, self-consistent on one k-point, plus what a dense mesh adds in the end members, and with degenerate band edges averaged", "program": "The DFT code, and icet 4.0 for the arrangement", "known_error": "In our tests on 14 alloys of tetrahedral semiconductors, the gap (with spin–orbit coupling, where that was calculated) was on average 0.2 eV narrower than the measured one (mostly at low temperature); outside the nitrides the bowing was on average 0.1 eV off, and usually too small; and six alloys' interaction parameters lay on average 0.03 eV from those fitted to phase diagrams, usually above."}, "notes": ["The distances are means over each shared site's 4 nearest atoms.", "Coordinates of k are in the reciprocal axes of the conventional cell."], "values": {"band_gap_eV": 1.22, "band_gap_with_spin_orbit_eV": 1.16, "gap_type": "direct", "valence_top_at": "Γ", "conduction_bottom_at": "Γ", "gaps_to_the_conduction_edge_at_other_points_eV": {"zone-boundary point k = (0.5, 0.5, 0)": 1.58}, "bowing_at_this_x_eV": 0.11, "end_members_gaps_in_this_structure_eV": {"ZnSnAs2": 0.76, "ZnSnP2": 1.73}, "mixing_energy_meV_per_atom": 4.2, "interaction_parameter_eV_per_shared_site": 0.033, "formation_energy_eV_per_atom": -0.253, "density_g_per_cm3": 5.1, "volume_Å3_per_atom": 23.62, "volume_above_vegards_law_percent": -0.1, "mean_nearest_neighbour_distances_Å": {"Zn–As": 2.45, "Zn–P": 2.37, "Sn–As": 2.6, "Sn–P": 2.53}}, "structure": {"cell": {"a": 5.733, "c": 11.5}, "sites": [["Zn", "4a", 0, 0, 0], ["Sn", "4b", 0, 0, 0.5], [{"As": 0.5, "P": 0.5}, "8d", 0.2267, 0.25, 0.125]], "relaxed_in": "r²SCAN+rVV10", "starting_structure": "one between the relaxed ZnSnAs2 and ZnSnP2, both begun in the structure of ZnSnAs2, which is a measured one from the Crystallography Open Database"}, "ground_state": {"method": "r²SCAN+rVV10", "program": "dft", "energy_above_hull_meV_per_atom": 4}, "notes_on_the_results": {"notes": ["The gap with spin–orbit coupling is HSE06's, less the 0.06 eV that the coupling takes from r²SCAN+rVV10's gap in this cell.", "The structure is the supercell's average, in ZnSnAs2's symmetry, and the atoms lie up to 0.13 Å from its sites. A learned potential took the relaxation's first steps, and DFT finished it.", "The formation energy is relative to hcp Zn, grey Sn, black P (measured enthalpies usually start from red P or else from white P, which lies higher) and grey As."]}, "run_times": {"this_property": ["r²SCAN+rVV10 single point, 6 runs (8 atoms): from 6 s (75 k-points) to 12 s (75 k-points, spin-polarised) on 4 vCPUs (AMD EPYC), summing to 54 s.", "r²SCAN+rVV10 relaxation (8 atoms, 5×5×5 k-mesh, 5 steps): 11 s on 4 vCPUs (AMD EPYC).", "r²SCAN+rVV10 single point with band energies, 2 runs (8 atoms, 147 k-points): 7 s (bands at 3 k-points) and 15 s (bands at 70 k-points) on 4 vCPUs (AMD EPYC).", "r²SCAN+rVV10+SOC single point with band energies, 2 runs (8 atoms, 75 k-points): 11 s (bands at 8 k-points) and 13 s (with a search for the band edges over many further k-points) on 16 vCPUs (AMD EPYC).", "The learned potential PET-MAD, first guess at the structure, which DFT may not use (8 atoms): 8 s on 4 vCPUs (AMD EPYC).", "r²SCAN+rVV10 single point, 4 runs (8 atoms): from 10 s (200 k-points) to 14 s (96 k-points) on 4 vCPUs (AMD EPYC), summing to 47 s.", "r²SCAN+rVV10 relaxation (8 atoms, 75 k-points, 5 steps): 13 s on 4 vCPUs (AMD EPYC).", "r²SCAN+rVV10 relaxation (96 atoms, 2×2×2 k-mesh, 5 steps): 1.7 min on 16 vCPUs (AMD EPYC).", "r²SCAN+rVV10 single point with band energies, 4 runs (8 atoms): from 4 s (75 k-points, bands at 16 k-points) to 11 s (75 k-points, bands at 38 k-points) on 4 vCPUs (AMD EPYC), summing to 33 s.", "r²SCAN+rVV10 single point with band energies (96 atoms, 1 k-point, bands at 3 k-points): 30 s on 16 vCPUs (AMD EPYC).", "The learned potential PET-MAD, relaxations of the shaken end members, with the choice of their supercell (96 atoms): 95 s on 4 vCPUs (AMD EPYC).", "HSE06 single point with band energies, 4 runs (8 atoms, bands at 5 k-points): from 16 s to 23 s (both of those: 75 k-points) on 16 vCPUs (AMD EPYC), summing to 77 s.", "icet and the learned potential PET-MAD, search for a special quasirandom structure, and its relaxation to start DFT from (96 atoms): 57 s on 4 vCPUs (AMD EPYC).", "r²SCAN+rVV10+SOC single point with band energies, 2 runs (8 atoms, 12 k-points, bands at 5 k-points): 18 to 24 s each on 4 vCPUs (AMD EPYC).", "r²SCAN+rVV10+SOC single point with band energies (96 atoms, 1 k-point, bands at 1 k-point): 98 s on 16 vCPUs (AMD EPYC).", "HSE06 single point with unfolded bands (96 atoms, 1 k-point, bands at 2 k-points): 18 min on 32 vCPUs (AMD EPYC).", "Together these used 11 vCPU-hours.", "Of these, the runs added for a random alloy's supercell (methods run: r²SCAN+rVV10, a learned potential, HSE06, r²SCAN+rVV10+SOC) used 11 vCPU-hours.", "A calculation may also rest on runs that weren't added for it.", "Its runs, timed or not, include those on its pure end members."]}}